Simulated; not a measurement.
{"formula": "FrFeI3", "space_group": "C2/c", "property": "electric field gradients and quadrupole couplings", "method": {"name": "r²SCAN+U+rVV10 (U = 2.5 eV on Fe)", "program": "dft", "known_error": "In our tests on 74 crystals, none a known magnet or with a U, 83 quadrupole couplings lay typically 10% from the measured ones, but small ones can be far off, and in four salts with nearly degenerate d orbitals Fe's Mössbauer splittings were mostly 1.6 to 3 times too large."}, "notes": ["The gradients are for atoms at rest. Vzz is the tensor's principal value of largest size. A coupling is the size of eQVzz/h, for the isotope's tabulated quadrupole moment Q (Stone, IAEA, INDC(NDS)-0833, 2021). A site's number counts its element's sites in the structure's order.", "Spin–orbit coupling is left out, which can move the gradients at and beside I. In our tests it moved some heavy elements' by next to nothing, and Bi's in Bi₂Se₃ by over half.", "We haven't compared a gradient at Fr with measurement, so the known error doesn't cover it.", "The gradients are those of the magnetic state, whose order, uneven filling of the orbitals or slight distortion can give a site a gradient or an asymmetry that the structure's symmetry forbids. Where it makes a site's atoms differ, the largest is given. An NQR line leaves out the hyperfine field of that order, which would split it.", "The remaining notes are on the crystal's structure and ground state.", "Nearly all the compounds of Fr from which the hull is built are copies of like elements' compounds, so a missing competing phase is likelier than usual.", "In our tests on five chlorides and bromides, the gap in r²SCAN with a U was up to 1.5 eV too narrow.", "With spin–orbit coupling a gap in r²SCAN+U+rVV10 is usually too narrow, so it needn't be nearer the real one than the gap without.", "r²SCAN+U+rVV10 can choose the wrong magnetic order, or give one to a crystal that really has none.", "With a U, an order of the d orbitals can distort a crystal far more than it really does."], "caution": "The crystal's structure or ground state is in some doubt; see the notes after the results.", "structure": {"cell": {"a": 8.128, "b": 14.177, "c": 6.817, "beta": 90.3}, "sites": [["Fr", "4e", 0, 0.3318, 0.25], ["Fe", "4a", 0, 0, 0], ["I", "4e", 0, 0.8366, 0.25], ["I", "8f", 0.2444, 0.0804, 0.2426]], "relaxed_in": "r²SCAN+U+rVV10 (U = 2.5 eV on Fe)", "starting_structure": "a guess, made by putting other elements into another crystal's structure, with its cell estimated from like compounds, by learned potentials and a fit to DFT's volumes"}, "values": {"sites": {"Fr": {"Vzz_1e21_V_per_m2": 6.22, "asymmetry": 0.2}, "Fe": {"Vzz_1e21_V_per_m2": 18.4, "asymmetry": 0.14}, "I1": {"Vzz_1e21_V_per_m2": -19.5, "asymmetry": 0.59, "Vzz_axis": "along a", "isotope": "127I", "quadrupole_coupling_size_MHz": 325, "highest_NQR_line_MHz": 92.1}, "I2": {"Vzz_1e21_V_per_m2": -20.8, "asymmetry": 0.66, "Vzz_axis": "at 89° to its shortest bond (to Fe)", "isotope": "127I", "quadrupole_coupling_size_MHz": 347, "highest_NQR_line_MHz": 97.0}}}, "ground_state": {"method": "r²SCAN+U+rVV10", "program": "dft", "energy_above_hull_meV_per_atom": 0, "magnetic_order": "antiferromagnetic"}, "notes_on_the_results": {"notes": ["By Löwdin's projections, I1's p orbital along the axis of Vzz holds 1.94 electrons, and the two across it 1.83 each on average; I2's p orbital along the axis of Vzz holds 1.94 electrons, and the two across it 1.82 each on average. These counts move charge from anions to cations, so they compare only between sites with like neighbours, and to about 0.03 electron. In our tests an imbalance of under 0.2 electron followed the gradient poorly.", "The remaining notes are on the crystal's structure and ground state.", "The crystal's relaxation began in space group P6_3/mmc with 10 atoms in the primitive cell, and didn't keep that symmetry.", "The electrons with a U may settle in several states, and this is the lowest that a search found in this cell.", "The ground state's band edges weren't searched for again with spin–orbit coupling, so its gap with that may be too wide."]}, "run_times": {"this_property": ["r²SCAN+U+rVV10 single point with electric field gradients (20 atoms, 80 k-points, spin-polarised): 2.2 min on 16 vCPUs (Intel Xeon).", "r²SCAN+U+rVV10 single point (20 atoms, 80 k-points, spin-polarised): 3.7 min on 16 vCPUs (Intel Xeon).", "Together these used 95 vCPU-minutes."]}}